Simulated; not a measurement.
{"formula": "LaMgNi4", "space_group": "F-43m", "property": "vacancy", "of": {"defect": "La vacancy", "ends_as": "Mg on La's site beside a vacancy of Mg", "charge": 0}, "method": {"name": "r²SCAN supercell, relaxed in a fixed cell", "program": "dft", "known_error": "In 25 pure metals the vacancy's energy was 0.3 eV from the measured one on average and up to 1.1 eV off; no alloy or metallic compound was checked, and of magnetic compounds only two oxides, whose O vacancies were 0.3 and 0.9 eV too high."}, "notes": ["It is in a ferromagnetic supercell of 48 atoms that repeats every 10.0 Å.", "In the compound the chemical potential of La is at most its element's, and wherever it is lower, the vacancy costs less by as much."], "caution": "The crystal's structure or ground state is in some doubt; see the notes after the results.", "values": {"formation_energy_with_its_atom_put_in_its_element_eV": 1.72, "the_same_with_no_atom_moved_eV": 4.07, "element_as": "double hcp La (space group P6_3/mmc)", "change_of_net_moment_muB": 1.2}, "structure": {"cell": {"a": 7.08}, "sites": [["La", "4a", 0, 0, 0], ["Mg", "4c", 0.25, 0.25, 0.25], ["Ni", "16e", 0.6231, 0.6231, 0.6231]], "relaxed_in": "r²SCAN", "starting_structure": "a calculated one from the Materials Project"}, "ground_state": {"method": "r²SCAN", "program": "dft", "energy_above_hull_meV_per_atom": 0, "magnetic_order": "ferromagnetic", "kind_of_order_is_decided_in_this_method": false}, "notes_on_the_results": {"notes": ["Relaxing moves the nearest atoms: 12 Ni by between 0.12 Å inwards and 0.01 Å outwards; 4 Mg by 0.29 to 2.57 Å inwards. One Mg atom moves into the empty site and leaves its own, so the defect is an antisite beside a vacancy of Mg. The distances that shorten by 0.4 Å or more, to under 3.6 Å, are 3 Mg–Mg from 5.01 to 3.00 Å, 3 Mg–Ni from 4.62 to 2.96 Å and 3 Mg–Ni from 5.80 to 3.40 Å.", "One La lies 7.1 Å away, about as far as the supercell reaches, yet its bond to one Ni, which is 4.6 Å from the defect, goes from 2.94 to 2.82 Å. So the distortion may be that of the defect and its copies together, and a lone one's may differ. A learned potential (PET-OMat) gave DFT its first guess. It also pushed the atoms around this vacancy to look for other minima, and the lowest that it reached in that way led DFT to the form that counts. Such a search can miss a still lower one. Also relaxed: the same site from its first guess, 0.18 eV higher (its largest move is Mg's 0.96 Å and its shortest new contact is Mg–Mg at 3.43 Å). That comparison is only on the relaxation's coarser k-points.", "The remaining notes are on the crystal's structure and ground state.", "The magnetic order is undecided, since the lowest states are too close to rank with confidence. DFT often gives a metal weak moments that the real one lacks, so this one's may not be real."]}, "run_times": {"this_property": ["The learned potential PET-OMat, relaxations of a supercell with a vacancy (47 atoms, 1 defect position): 35 s on 16 vCPUs (AMD EPYC).", "r²SCAN relaxation in a fixed cell, 4 runs (3×3×3 k-mesh, spin-polarised): from 40 s (47 atoms, 4 steps) to 77 s (47 atoms, 5 steps) on 16 vCPUs (AMD EPYC), summing to 4.3 min.", "r²SCAN single point, 2 runs (6 atoms, spin-polarised): 10 s (6×6×6 k-mesh) and 27 s (12×12×12 k-mesh) on 4 vCPUs (AMD EPYC).", "r²SCAN single point, 2 runs (47 atoms, spin-polarised): 25 s (3×3×3 k-mesh) and 2.9 min (6×6×6 k-mesh) on 16 vCPUs (AMD EPYC).", "Together these used 2.2 vCPU-hours.", "Its runs, timed or not, include those on the perfect crystal, but not any shared ones behind its element's energy."]}}